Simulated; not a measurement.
{"series": "A molecule parts over two of the surface's atoms (the etchant: HCl; the surface: hydroxylated monoclinic HfO₂(001), with 7.6 bridging OH per nm²; the atoms to which its halves are drawn: Hf and OH)", "what_changes": "the proton's relay", "about": "These values are gathered from the members' own records, and the series may have further members that aren't given here. A pair of members is compared in the methods that have both. The methods disagree on it if two put it in opposite orders, each by more than any stated margin, and it's otherwise too close to tell if one is within that margin. Signs are counted likewise. A percentage is null where the mean size is within the margin. Agreement between methods doesn't show that they're right.", "quantities": [{"quantity": "the reaction energy, in eV", "methods_and_checks": ["Plane-wave PAW DFT on slabs in the DFT code, with no zero-point terms. A learned potential proposed the structures, r²SCAN+rVV10 converged them, and any other method is a single point on those. This sort of step hasn't been checked against measurements. Where 17 saddles from the same search were set against experiments, mostly for small molecules on silicon and metals, r²SCAN+rVV10's energy from the gas was off by 0.38 eV on average (70% of their mean size), and too low in 16. RPBE has no dispersion term, so can put a state that dispersion binds, as it does a large adsorbed molecule, far too high. The methods' agreement is therefore also counted without it. A relay comes back unchanged, so it can't change this energy. Any differences here only show which forms of the surface and the product each case's search found."], "members": [{"member": "H₂O", "note": "It's to the lowest product found. The path's own is +0.29 eV in r²SCAN+rVV10. r²SCAN+rVV10 chose that product, and in RPBE the record's other one is lower.", "r²SCAN+rVV10": 0.08, "HSE06-D3(BJ)": -0.06, "rev-vdW-DF2": 0.08, "RPBE": 0.12, "ωB97M-V": 0.07}, {"member": "none", "r²SCAN+rVV10": 0.08, "HSE06-D3(BJ)": -0.06, "rev-vdW-DF2": 0.08, "RPBE": 0.12, "ωB97M-V": 0.08}], "agreement": {"margin": 0.03, "all methods but RPBE": {"on_each_member's_sign": {"agree": 0, "disagree": 2}, "on_each_pair's_order": {"agree": 0, "disagree": 0, "too_close_to_tell": 1}}, "all methods": {"on_each_member's_sign": {"agree": 0, "disagree": 2}, "on_each_pair's_order": {"agree": 0, "disagree": 0, "too_close_to_tell": 1}}, "HSE06-D3(BJ) against r²SCAN+rVV10": {"on_each_member's_sign": {"agree": 0, "disagree": 2}, "on_each_pair's_order": {"agree": 0, "disagree": 0, "too_close_to_tell": 1}, "mean_difference": -0.14, "mean_absolute_difference_as_percent_of_the_mean_size": 175.0, "mean_absolute_difference_in_changes_between_members_as_percent_of_their_mean_size": null}, "rev-vdW-DF2 against r²SCAN+rVV10": {"on_each_member's_sign": {"agree": 2, "disagree": 0}, "on_each_pair's_order": {"agree": 0, "disagree": 0, "too_close_to_tell": 1}, "mean_difference": 0.0, "mean_absolute_difference_as_percent_of_the_mean_size": 0.0, "mean_absolute_difference_in_changes_between_members_as_percent_of_their_mean_size": null}, "ωB97M-V against r²SCAN+rVV10": {"on_each_member's_sign": {"agree": 2, "disagree": 0}, "on_each_pair's_order": {"agree": 0, "disagree": 0, "too_close_to_tell": 1}, "mean_difference": -0.005, "mean_absolute_difference_as_percent_of_the_mean_size": 6.2, "mean_absolute_difference_in_changes_between_members_as_percent_of_their_mean_size": null}, "RPBE against r²SCAN+rVV10": {"on_each_member's_sign": {"agree": 2, "disagree": 0}, "on_each_pair's_order": {"agree": 0, "disagree": 0, "too_close_to_tell": 1}, "mean_difference": 0.04, "mean_absolute_difference_as_percent_of_the_mean_size": 50.0, "mean_absolute_difference_in_changes_between_members_as_percent_of_their_mean_size": null}}}]}